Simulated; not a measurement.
{"formula": "SrMg10Zn2", "space_group": "Fmmm", "property": "relaxed structure and formation energy", "method": {"name": "r²SCAN", "program": "dft", "known_error": "On alloys and other crystals with few anions or none in our tests, it missed measured formation enthalpies by 0.05 eV per atom and volumes by 1.5% on average. Its competing phases and elements may have used any of our builds. Put on one zero, their energies agreed within 0.13 meV per atom in nine of ten, but about one magnetic run in fifty ended in another state."}, "notes": ["A learned potential took the relaxation's first steps, and DFT finished it. No distortion of lower symmetry was looked for, except any that an order of spins or orbitals brings, so the crystal may be unstable against one.", "The hull is built from a list of measured and predicted phases of these elements, in the same method. Most of those were relaxed by a learned potential and then loosely by DFT, which in a few left the potential's cell as it was.", "The states at the Fermi level are averaged over about 0.1 eV.", "A label such as Mg1 counts that element's sites, in the structure's order.", "The formation energy is relative to fcc Sr (ferromagnetic in r²SCAN, unlike the real metal; the moments lower that metal by about 8 meV per Sr atom), hcp Mg and hcp Zn.", "Our list of phases has no other structure of this formula, so none was compared."], "values": {"formation_energy_eV_per_atom": -0.069, "energy_above_hull_meV_per_atom": 20, "cohesive_energy_eV_per_atom": 1.75, "band_gap_eV": 0.0, "states_at_fermi_level_per_eV_per_atom": 0.37, "unenhanced_sommerfeld_coefficient_mJ_per_K2_per_mol_of_atoms": 0.87, "density_g_per_cm3": 2.58, "volume_Å3_per_atom": 22.82, "magnetic_order": "none", "dimensions_of_bonding": 3, "is_polar": false, "nearest_neighbours_Å": {"Mg–Zn": 2.85, "Mg–Mg": 2.88, "Sr–Mg": 3.57}, "neighbours": {"Sr": "16 Mg (4 at 3.57, 8 at 3.64 and 4 at 3.86 Å) and 4 Zn at 3.88 Å", "Mg1": "10 Mg (2 at 2.88, 4 at 3.02 and 4 at 3.20 Å) and 2 Sr at 3.86 Å [icosahedron]", "Mg2": "2 Zn at 2.85 Å, 8 Mg at 3.00 to 3.37 Å and 2 Sr at 3.64 Å [distorted icosahedron]", "Mg3": "2 Zn at 2.99 Å, 11 Mg at 3.03 to 3.68 Å and 1 Sr at 3.57 Å", "Zn": "8 Mg (4 at 2.85 and 4 at 2.99 Å), 2 Zn at 2.88 Å and 2 Sr at 3.88 Å [icosahedron]"}, "lowest_mixture_of_other_formulas": [{"formula": "SrMg9Zn2", "space_group": "I4_1/amd", "share_of_atoms": 0.923, "formation_energy_eV_per_atom": -0.096, "structure_is_from": "Alexandria"}, {"formula": "Mg", "share_of_atoms": 0.077}], "energy_above_that_mixture_meV_per_atom": 20}, "structure": {"cell": {"a": 5.752, "b": 14.322, "c": 14.405}, "sites": [["Sr", "4a", 0, 0, 0], ["Mg", "8e", 0.25, 0.25, 0], ["Mg", "16m", 0, 0.1046, 0.3853], ["Mg", "16m", 0, 0.1697, 0.1813], ["Zn", "8d", 0.25, 0, 0.25]], "relaxed_in": "r²SCAN", "before_relaxation": {"source": "a calculated one from the Alexandria database", "space_group": "Fmmm", "cell": {"a": 5.853, "b": 14.318, "c": 14.42}, "sites": [["Sr", "4a", 0, 0, 0], ["Mg", "8e", 0.25, 0.25, 0], ["Mg", "16m", 0, 0.1051, 0.3851], ["Mg", "16m", 0, 0.1692, 0.1813], ["Zn", "8d", 0.25, 0, 0.25]]}}, "notes_on_the_results": {"notes": ["The relaxed crystal is itself among the listed phases, one from Alexandria.", "No moments survive from a start with parallel spins."]}, "run_times": {"relaxation_and_ground_state": ["The learned potential PET-MAD, first guess at the structure, which DFT may not use (13 atoms): 14 s on 4 vCPUs (AMD EPYC).", "r²SCAN single point, 3 runs (13 atoms): from 16 s (108 k-points, light settings) to 22 s (32 k-points, spin-polarised) on 4 vCPUs, summing to 58 s.", "r²SCAN single point (13 atoms, 320 k-points): 12 s on 16 vCPUs (AMD EPYC).", "r²SCAN relaxation, 2 runs (13 atoms, 4 steps): 8 s (160 k-points) and 14 s (320 k-points) on 16 vCPUs (AMD EPYC).", "r²SCAN single point with band energies (13 atoms, 160 k-points, bands at 136 k-points): 16 s on 16 vCPUs (AMD EPYC).", "Together these used 18 vCPU-minutes."]}}